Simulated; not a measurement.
{"formula": "CaBiF5", "space_group": "P2_1/c", "property": "phonon spectrum", "method": {"name": "harmonic phonons by finite displacements in r²SCAN", "program": "Our DFT code for the forces and phonopy 4.13 for the interpolation, with our own scripts for the force constants and sums", "known_error": "In our tests of r²SCAN, 11 of 136 crystals with a measured structure had an imaginary mode, and in 7 crystals whose lowest mode was at 20i to 73i cm⁻¹, VASP's lay within 9 cm⁻¹ of it."}, "notes": ["The force constants are from frozen waves at 8 distinct wavevectors, on a superlattice that is at least 9 Å across.", "The LO–TO splitting is from Born charges and ε∞ found by perturbation theory in our DFT code with r²SCAN.", "The optical frequencies at Γ are without the shift of the longitudinal modes.", "The zone's boundary is listed only where a wave doubles the cell.", "The dispersion's lines are in the reciprocal axes of the conventional cell, and run from Γ up to the wave that doubles the primitive cell. A point with * is interpolated, which is least sure for the lowest branches, and can make a real mode imaginary. At ζ = 0 the longitudinal modes have their shift for that direction. On a superlattice under 10 Å across, a low mode with * can be off by half or more, as one was in our test of HfVGe. A mode with * that lies below the lowest calculated one may be the interpolation's own error.", "A negative frequency is an imaginary one.", "Wavevectors q are in the reciprocal axes of the conventional cell.", "The vibrations are calculated without spin–orbit coupling, which can shift them with such heavy atoms.", "The remaining notes are on the crystal's structure and ground state.", "Without spin–orbit coupling, the gap in r²SCAN of a compound of Pb, Bi or Po can be far wider than the real one, as it is in PbTe and Bi₂Te₃.", "With spin–orbit coupling a gap in r²SCAN is usually too narrow, so it needn't be nearer the real one than the gap without."], "caution": "Some of these results are doubtful; see the notes after them.", "values": {"has_imaginary_modes": true, "most_imaginary_frequency_cm-1": -25, "most_imaginary_at": "q = (1/2, 0, 0)", "highest_frequency_cm-1": 491, "optical_frequencies_at_gamma_cm-1": [27, 52, 67, 67, 71, 73, 79, 83, 95, 96, 97, 99, 102, 102, 103, 124, 126, 127, 129, 133, 144, 151, 154, 156, 157, 160, 164, 172, 174, 177, 179, 189, 192, 199, 199, 200, 203, 207, 212, 214, 221, 223, 232, 248, 250, 251, 253, 260, 265, 270, 286, 297, 299, 301, 302, 308, 310, 317, 323, 325, 331, 336, 338, 341, 342, 356, 356, 359, 363, 367, 389, 394, 396, 400, 402, 407, 455, 462, 463, 479, 479], "highest_longitudinal_frequency_at_gamma_cm-1": 491, "frequencies_at_zone_boundary_cm-1": {"q = (1/2, 0, 0)": [-25, 13, 36, 42, 51, 53, 64, 71, 71, 83, 84, 85, 90, 91, 100, 101, 103, 111, 119, 119, 126, 128, 137, 140, 142, 146, 151, 160, 161, 162, 173, 182, 184, 185, 190, 194, 194, 197, 210, 212, 221, 224, 226, 226, 237, 238, 242, 255, 258, 258, 268, 271, 284, 288, 292, 293, 303, 308, 310, 317, 319, 321, 321, 324, 328, 331, 334, 340, 355, 361, 363, 375, 382, 389, 391, 394, 397, 407, 418, 432, 450, 465, 467, 471], "q = (1/2, 1/2, 0)": [-18, -18, 42, 42, 48, 48, 76, 76, 78, 78, 86, 86, 94, 94, 96, 96, 107, 107, 111, 111, 130, 130, 135, 135, 141, 141, 156, 156, 168, 168, 170, 170, 178, 178, 193, 193, 205, 205, 210, 210, 224, 224, 227, 227, 241, 241, 249, 249, 260, 260, 265, 265, 285, 285, 299, 299, 304, 304, 309, 309, 319, 319, 322, 322, 329, 329, 338, 338, 359, 359, 365, 365, 384, 384, 394, 394, 402, 402, 424, 424, 459, 459, 469, 469], "q = (0, 1/2, 0)": [36, 36, 40, 40, 58, 58, 63, 63, 71, 71, 84, 84, 85, 85, 100, 100, 116, 116, 121, 121, 129, 129, 139, 139, 151, 151, 159, 159, 166, 166, 174, 174, 182, 182, 189, 189, 193, 193, 203, 203, 216, 216, 224, 224, 235, 235, 242, 242, 255, 255, 267, 267, 285, 285, 293, 293, 305, 305, 316, 316, 326, 326, 330, 330, 339, 339, 344, 344, 358, 358, 366, 366, 392, 392, 396, 396, 404, 404, 457, 457, 471, 471, 484, 484], "q = (0, 0, 1/2)": [42, 42, 55, 55, 64, 64, 75, 75, 80, 80, 81, 81, 88, 88, 101, 101, 109, 109, 123, 123, 130, 130, 149, 149, 154, 154, 167, 167, 171, 171, 177, 177, 184, 184, 189, 189, 199, 199, 211, 211, 224, 224, 226, 226, 233, 233, 243, 243, 254, 254, 257, 257, 264, 264, 288, 288, 293, 293, 310, 310, 324, 324, 329, 329, 346, 346, 353, 353, 357, 357, 374, 374, 380, 380, 391, 391, 428, 428, 438, 438, 473, 473, 478, 478], "q = (1/2, 0, 1/2)": [46, 46, 50, 50, 64, 64, 70, 70, 79, 79, 80, 80, 93, 93, 97, 97, 112, 112, 114, 114, 133, 133, 136, 136, 161, 161, 166, 166, 175, 175, 179, 179, 190, 190, 193, 193, 199, 199, 203, 203, 217, 217, 229, 229, 235, 235, 240, 240, 250, 250, 261, 261, 282, 282, 291, 291, 291, 291, 311, 311, 319, 319, 325, 325, 328, 328, 347, 347, 361, 361, 374, 374, 383, 383, 390, 390, 412, 412, 421, 421, 458, 458, 468, 468], "q = (1/2, 1/2, 1/2)": [47, 47, 52, 52, 63, 63, 70, 70, 80, 80, 85, 85, 89, 89, 98, 98, 109, 109, 114, 114, 133, 133, 135, 135, 159, 159, 165, 165, 175, 175, 178, 178, 190, 190, 194, 194, 199, 199, 203, 203, 224, 224, 232, 232, 235, 235, 239, 239, 253, 253, 260, 260, 282, 282, 285, 285, 298, 298, 304, 304, 320, 320, 327, 327, 328, 328, 347, 347, 363, 363, 372, 372, 383, 383, 388, 388, 415, 415, 417, 417, 462, 462, 466, 466], "q = (0, 1/2, 1/2)": [50, 50, 53, 53, 58, 58, 59, 59, 78, 78, 88, 88, 96, 96, 101, 101, 118, 118, 120, 120, 133, 133, 137, 137, 160, 160, 161, 161, 171, 171, 178, 178, 184, 184, 193, 193, 205, 205, 207, 207, 221, 221, 222, 222, 238, 238, 246, 246, 254, 254, 261, 261, 262, 262, 269, 269, 298, 298, 312, 312, 326, 326, 330, 330, 348, 348, 353, 353, 361, 361, 364, 364, 387, 387, 388, 388, 430, 430, 437, 437, 473, 473, 477, 477]}, "dispersion_cm-1": {"(ζ, 0, 0)": {"ζ = 0": [0, 0, 0, 27, 52, 67, 67, 71, 73, 79, 83, 95, 96, 97, 99, 102, 103, 105, 125, 126, 129, 133, 144, 144, 151, 154, 156, 157, 160, 164, 172, 174, 177, 179, 192, 193, 199, 200, 200, 205, 207, 213, 214, 221, 232, 233, 248, 250, 251, 253, 260, 270, 273, 286, 297, 301, 302, 303, 310, 317, 323, 325, 331, 336, 338, 339, 341, 356, 357, 357, 359, 367, 389, 389, 396, 400, 402, 404, 455, 455, 462, 463, 479, 482], "ζ = 1/4*": [-28, 29, 44, 47, 53, 60, 65, 66, 73, 77, 81, 85, 92, 92, 98, 102, 104, 109, 115, 119, 127, 132, 133, 139, 139, 150, 151, 156, 165, 167, 174, 178, 183, 185, 187, 193, 195, 196, 211, 213, 217, 223, 225, 227, 231, 245, 247, 250, 256, 261, 267, 272, 276, 284, 289, 296, 298, 301, 310, 314, 317, 318, 322, 332, 333, 337, 341, 343, 357, 361, 364, 370, 385, 393, 394, 398, 398, 407, 434, 448, 456, 464, 471, 475], "ζ = 1/3*": [-31, 36, 44, 46, 52, 53, 65, 65, 76, 76, 82, 83, 90, 91, 100, 103, 105, 107, 114, 118, 126, 130, 135, 140, 140, 148, 151, 157, 166, 166, 172, 176, 184, 186, 189, 192, 193, 196, 211, 215, 217, 225, 227, 228, 234, 244, 248, 252, 255, 261, 266, 274, 283, 284, 292, 293, 297, 304, 312, 312, 317, 319, 319, 329, 332, 335, 336, 341, 359, 360, 364, 373, 383, 391, 393, 396, 397, 407, 426, 442, 453, 464, 468, 473], "ζ = 1/2": [-25, 13, 36, 42, 51, 53, 64, 71, 71, 83, 84, 85, 90, 91, 100, 101, 103, 111, 119, 119, 126, 128, 137, 140, 142, 146, 151, 160, 161, 162, 173, 182, 184, 185, 190, 194, 194, 197, 210, 212, 221, 224, 226, 226, 237, 238, 242, 255, 258, 258, 268, 271, 284, 288, 292, 293, 303, 308, 310, 317, 319, 321, 321, 324, 328, 331, 334, 340, 355, 361, 363, 375, 382, 389, 391, 394, 397, 407, 418, 432, 450, 465, 467, 471]}, "(0, ζ, 0)": {"ζ = 0": [0, 0, 0, 27, 52, 67, 67, 71, 73, 79, 84, 95, 96, 97, 99, 102, 103, 103, 124, 126, 127, 130, 133, 144, 151, 154, 156, 157, 160, 170, 172, 174, 179, 183, 189, 192, 199, 199, 203, 207, 212, 212, 221, 221, 223, 232, 248, 250, 253, 259, 260, 265, 286, 292, 297, 299, 301, 308, 310, 317, 323, 324, 330, 334, 336, 341, 342, 344, 357, 359, 363, 367, 389, 391, 394, 400, 402, 407, 455, 461, 463, 479, 479, 486], "ζ = 1/4*": [18, 20, 31, 40, 48, 60, 68, 70, 73, 80, 84, 86, 87, 91, 99, 101, 107, 113, 124, 125, 127, 128, 134, 142, 151, 154, 158, 158, 159, 169, 174, 177, 177, 186, 186, 188, 197, 198, 203, 205, 214, 217, 222, 223, 225, 234, 247, 248, 253, 258, 263, 266, 285, 292, 292, 295, 301, 308, 312, 319, 320, 326, 332, 333, 333, 342, 343, 344, 357, 358, 364, 367, 390, 392, 395, 399, 402, 406, 456, 459, 466, 475, 482, 485], "ζ = 1/2": [36, 36, 40, 40, 58, 58, 63, 63, 71, 71, 84, 84, 85, 85, 100, 100, 116, 116, 121, 121, 129, 129, 139, 139, 151, 151, 159, 159, 166, 166, 174, 174, 182, 182, 189, 189, 193, 193, 203, 203, 216, 216, 224, 224, 235, 235, 242, 242, 255, 255, 267, 267, 285, 285, 293, 293, 305, 305, 316, 316, 326, 326, 330, 330, 339, 339, 344, 344, 358, 358, 366, 366, 392, 392, 396, 396, 404, 404, 457, 457, 471, 471, 484, 484]}, "(0, 0, ζ)": {"ζ = 0": [0, 0, 0, 27, 52, 67, 67, 71, 73, 79, 83, 95, 96, 97, 99, 102, 103, 124, 125, 126, 129, 130, 133, 144, 151, 154, 157, 160, 164, 164, 172, 174, 177, 179, 191, 192, 199, 200, 200, 207, 209, 214, 214, 221, 232, 248, 250, 251, 253, 260, 263, 270, 282, 286, 297, 301, 302, 305, 310, 317, 323, 325, 329, 331, 336, 338, 341, 356, 357, 359, 359, 367, 388, 389, 396, 400, 401, 402, 455, 457, 462, 463, 479, 491], "ζ = 1/4*": [21, 30, 42, 48, 61, 62, 68, 72, 72, 81, 87, 87, 90, 93, 94, 101, 111, 117, 123, 123, 132, 133, 143, 147, 151, 156, 157, 165, 165, 168, 177, 177, 178, 181, 188, 195, 196, 202, 205, 210, 212, 213, 221, 228, 230, 239, 246, 250, 251, 259, 262, 270, 276, 278, 284, 295, 297, 298, 308, 313, 324, 325, 329, 330, 337, 346, 349, 354, 357, 360, 365, 367, 384, 387, 393, 398, 411, 415, 446, 450, 468, 469, 478, 486], "ζ = 1/2": [42, 42, 55, 55, 64, 64, 75, 75, 80, 80, 81, 81, 88, 88, 101, 101, 109, 109, 123, 123, 130, 130, 149, 149, 154, 154, 167, 167, 171, 171, 177, 177, 184, 184, 189, 189, 199, 199, 211, 211, 224, 224, 226, 226, 233, 233, 243, 243, 254, 254, 257, 257, 264, 264, 288, 288, 293, 293, 310, 310, 324, 324, 329, 329, 346, 346, 353, 353, 357, 357, 374, 374, 380, 380, 391, 391, 428, 428, 438, 438, 473, 473, 478, 478]}}, "density_of_states": {"bin_width_cm-1": 25, "percent_of_modes": [1, 3, 6, 8, 6, 6, 7, 8, 6, 6, 6, 5, 6, 6, 6, 5, 3, 2, 4, 1], "percent_imaginary": 0.2}, "mean_frequency_cm-1": null, "zero_point_energy_meV_per_atom": null, "vibrational_entropy_J_per_K_mol_atoms": null, "isochoric_heat_capacity_J_per_K_mol_atoms": null}, "structure": {"cell": {"a": 4.615, "b": 11.413, "c": 7.622, "beta": 91.79}, "sites": [["Ca", "4e", 0.0492, 0.0154, 0.2505], ["Bi", "4e", 0.4474, 0.2459, 0.0343], ["F", "4e", 0.1479, 0.2273, 0.2451], ["F", "4e", 0.1613, 0.0929, 0.525], ["F", "4e", 0.155, 0.094, 0.9789], ["F", "4e", 0.3659, 0.6367, 0.7469], ["F", "4e", 0.3931, 0.6061, 0.2711]], "relaxed_in": "r²SCAN", "starting_structure": "a calculated one from the Alexandria database"}, "ground_state": {"method": "r²SCAN", "program": "our DFT code", "energy_above_hull_meV_per_atom": 39, "magnetic_order": "none"}, "notes_on_the_results": {"notes": ["There are imaginary modes at 2 of the 8 wavevectors that were calculated. The lowest calculated mode is 25i cm⁻¹ at q = (1/2, 0, 0). It has 86% of its kinetic energy on F and 13% on Bi. F moves furthest. So the crystal would distort at 0 K, unless zero-point motion prevents it. Heat can make such a structure stable, which harmonic phonons can't show.", "The sums over the modes don't count as values, since they need every mode to be real. With every imaginary mode, which is 0.2% of all, taken as a real one of the same size, the sums over the zone give a mean frequency of 232 cm⁻¹, a zero-point energy of 43.1 meV per atom, and at 298 K an entropy of 28.3 and a heat capacity of 22.0 J/(K·mol of atoms)."]}, "run_times": {"this_property": ["Our DFT code, r²SCAN single point (28 atoms, 32 k-points): 36 s on 4 vCPUs (Intel Xeon).", "Our DFT code, r²SCAN single point, 191 runs: from 7 s (28 atoms, 32 k-points) to 87 s (56 atoms, 16 k-points) on 16 vCPUs, summing to 82 min.", "Our DFT code, r²SCAN DFPT permittivity and Born charges with their ground state (28 atoms, 24 k-points, further k-points of its own for the field's response): 16 s on 16 vCPUs (AMD EPYC).", "phonopy, phonon spectrum and thermal properties from given force constants (28 atoms): 8 s on 4 vCPUs (AMD EPYC).", "phonopy, phonon density of states from given force constants (28 atoms): 3 s on 4 vCPUs (Intel Xeon).", "phonopy, phonon dispersion from given force constants (28 atoms): 2 s on 4 vCPUs (Intel Xeon).", "Together these used 22 vCPU-hours."]}}